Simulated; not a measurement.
{"reaction": "Co(acac)(cod) → Co(acac) + cod", "what": "Loss of cod from (acetylacetonato)(1,5-cyclooctadiene)cobalt as a neutral molecule, in the gas", "ligands": {"acac": "acetylacetonato", "cod": "1,5-cyclooctadiene"}, "about": "Each species is calculated as one uncharged molecule in vacuum, in its lowest form found, whatever its form in a real solid, liquid or vapour. Molecules are chosen to fill series, and some have never been made.", "series": ["Loss of cod from M(acac)(cod) as a neutral molecule, in the gas", "Loss of L from Co(acac)L as a neutral molecule, in the gas", "Loss of cod from Co(cod)Z as a neutral molecule, in the gas"], "method": {"program": "The DFT code, in Gaussian basis sets, with all electrons and scalar relativity (X2C).", "structures": "Shapes, conformers and spins were searched with the learned potential OrbMol-v2. The lowest few of each spin were then relaxed in PBE0-D3(BJ), which also gave the harmonic vibrations. That used x2c-TZVPPall on C and H, and the energies' basis on other atoms.", "energies": "Single points on those structures, each with a search for lower electronic states, in x2c-TZVPPall (quadruple zeta from K on) with added diffuse functions, and with no counterpoise correction. Open shells are unrestricted, and so is a singlet where that lowers it. Each species has the spin that is lowest in ωB97M-V, which is the main method. ωB97M(2) is a double hybrid. Its second-order term can fail badly for a partly filled d shell, above all in the first row.", "thermal_terms": "An ideal gas at 1 bar, of rigid rotors with PBE0-D3(BJ)'s unscaled harmonic vibrations. The entropy of modes under about 100 cm⁻¹ is damped by Grimme's formula. Only one conformer counts, so entropies and free energies of floppy molecules are rough. All the methods share these terms, and the spin–orbit shift.", "charges_and_bond_orders": "Intrinsic charges and spin populations come from the DFT code's own form of intrinsic atomic orbitals, and bond orders are Wiberg–Mayer indices in similar orbitals.", "spin_orbit_coupling": "Only degenerate radicals' first-order lowering is counted, from their PBE0 orbitals, or for a free atom from the DFT code's built-in PBE atom."}, "check_against_measurements": "This reaction counts as unchecked, as the check had too few cases like it. On 25 measured binding enthalpies of neutral ligands (mostly CO on transition metals, and amines and ethers on group 13), ωB97M-V is off by a mean of 13 kJ/mol (12%), and misses the marks that were set beforehand.", "check_of_the_search": "Of 139 random reactions that were searched again, with 2.5 times the effort and other random starts, 0 of 263 species and 2 of 32 saddles came out over 4 kJ/mol lower. The largest fall in a barrier was 41 kJ/mol (13%). The reaction enthalpies moved by a mean of 0.1 kJ/mol (0.04%). That leaves out 1 whose repeat hadn't ended.", "doubts": ["Some of these results are doubtful; see the notes after them."], "products_less_reactants": {"enthalpy_at_298_K_kJ_per_mol": {"ωB97M-V": 194.6, "PBE0-D3(BJ)": 208.0, "r²SCAN-D4": 246.1, "ωB97M(2)": 236.0}, "agreement": "The 4 values agree on its sign. They span 51 kJ/mol, or 26% of ωB97M-V's.", "its_parts_kJ_per_mol": {"ωB97M-V electronic energy": 198.4, "spin–orbit shift": 0.0, "PBE0-D3(BJ) zero-point energy": -4.0, "heating to 298 K": 0.3}, "PBE0-D3(BJ)_entropy_at_298_K_J_per_mol_K": 189, "ωB97M-V_Gibbs_energy_at_1_bar_kJ_per_mol": {"298 K": 138, "500 K": 99, "700 K": 60}, "D3(BJ)_dispersion's_part_of_PBE0's_value_kJ_per_mol": 21.0}, "the_broken_bond_in_PBE0-D3(BJ)": {"ligand": "cod", "binds": "by 4 of its 4 possible donor atoms", "distances_Å": {"Co–C": [2.037, 2.068, 2.205, 2.216]}, "sum_of_those_bonds'_orders": 1.28, "ligand's_intrinsic_charge_e": -0.33, "ligand's_Bader_charge_e": -0.19, "electronic_energy_to_part_the_unrelaxed_fragments_kJ_per_mol": 276, "their_relaxation_afterwards_kJ_per_mol": {"the rest": -18, "the ligand": -45}}, "ceilings_on_the_rate": {"method": "A rough ceiling, as no path was searched: the equilibrium constant, times the rate at which the two products would rejoin if every collision of hard spheres 5 Å across did so, and at most kT/h. A barrier to rejoining, a change of spin or the need to line up makes the real rate lower, perhaps by powers of ten. It's the forward rate alone, in the high-pressure limit, so a small molecule at a reactor's pressure can be far slower, and a surface far faster. The rates aren't checked against measurements, and an error of 10 kJ/mol changes one 8-fold at 300 °C. The methods share their entropies, whose error can be tenfold too, and isn't in the spread.", "200 °C": {"log10_of_the_rate_per_s": {"ωB97M-V": -1.8, "PBE0-D3(BJ)": -3.3, "r²SCAN-D4": -7.5, "ωB97M(2)": -6.4}, "spread_across_methods_in_powers_of_ten": 5.7, "in_ωB97M-V": {"set_by": "the products' parting", "ΔH_kJ_per_mol": 192, "log10_of_the_prefactor_of_exp(−ΔH/RT)_per_s": 19.4}}, "300 °C": {"log10_of_the_rate_per_s": {"ωB97M-V": 1.9, "PBE0-D3(BJ)": 0.7, "r²SCAN-D4": -2.8, "ωB97M(2)": -1.9}, "spread_across_methods_in_powers_of_ten": 4.7, "in_ωB97M-V": {"set_by": "the products' parting", "ΔH_kJ_per_mol": 190, "log10_of_the_prefactor_of_exp(−ΔH/RT)_per_s": 19.3}}, "400 °C": {"log10_of_the_rate_per_s": {"ωB97M-V": 4.5, "PBE0-D3(BJ)": 3.5, "r²SCAN-D4": 0.5, "ωB97M(2)": 1.3}, "spread_across_methods_in_powers_of_ten": 4.0, "in_ωB97M-V": {"set_by": "the products' parting", "ΔH_kJ_per_mol": 189, "log10_of_the_prefactor_of_exp(−ΔH/RT)_per_s": 19.1}}}, "species": [{"species": "Co(acac)(cod)", "name": "(acetylacetonato)(1,5-cyclooctadiene)cobalt", "formula": "C13H19CoO2", "spin": "triplet", "⟨S²⟩_in_ωB97M-V": 2.059, "spins_tried": ["singlet", "triplet"], "electronic_energies_of_other_low_spins_over_this_one_kJ_per_mol": {"singlet": {"ωB97M-V": 9.7, "PBE0-D3(BJ)": 16.1, "r²SCAN-D4": -14.5, "ωB97M(2)": -101.7}}, "starts_relaxed": {"by the learned potential": 98, "by DFT, until clearly higher": 3}, "in_PBE0-D3(BJ)": {"bonds_to_the_centre": [{"ligand": "acac", "count": 1, "binds": "by 2 of its 2 possible donor atoms", "distances_Å": {"Co–O": [1.951, 1.996]}, "sum_of_those_bonds'_orders": 0.49, "ligand's_intrinsic_charge_e": -0.71}, {"ligand": "cod", "count": 1, "binds": "by 4 of its 4 possible donor atoms", "distances_Å": {"Co–C": [2.037, 2.068, 2.205, 2.216]}, "sum_of_those_bonds'_orders": 1.28, "ligand's_intrinsic_charge_e": -0.33}], "angles_degrees": {"O–Co–O": [95], "O–Co–cod": [120, 139]}, "centre's_charge_e": {"intrinsic": 1.05, "Bader": 0.95}, "centre's_intrinsic_spin_population": 2.07, "dipole_moment_D": 0.44, "highest_filled_level_eV": -5.17, "orbital_gap_eV": 4.33, "zero_point_energy_kJ_per_mol": 773.7, "entropy_at_298_K_J_per_mol_K": 561, "strongest_harmonic_infrared_bands_[cm⁻¹,km/mol]": [[1451, 170], [1513, 158], [1567, 355], [1649, 613], [3017, 103]], "atoms_Å": "Co 0.000 0.000 0.000; C -0.385 2.909 -3.085; C -0.637 2.140 -1.817; O 0.148 1.176 -1.606; C -1.703 2.542 -0.996; C -2.099 1.935 0.201; C -3.296 2.479 0.927; O -1.534 0.944 0.750; H -0.460 2.228 -3.935; H 0.637 3.293 -3.072; H -1.080 3.735 -3.222; H -2.284 3.389 -1.330; H -2.999 2.772 1.936; H -4.040 1.687 1.030; H -3.743 3.331 0.420; C 2.949 0.034 -0.198; C 2.566 -1.384 -0.648; C 1.078 -1.551 -0.843; C 0.189 -2.025 0.115; C 0.543 -2.381 1.537; C 1.535 -1.408 2.195; C 1.323 0.023 1.777; C 1.967 0.651 0.755; H 3.957 0.034 0.235; H 2.992 0.679 -1.078; H 2.934 -2.126 0.061; H 3.074 -1.597 -1.591; H 0.741 -1.573 -1.875; H -0.750 -2.444 -0.241; H -0.383 -2.387 2.118; H 0.939 -3.403 1.595; H 1.430 -1.478 3.279; H 2.560 -1.704 1.974; H 0.724 0.639 2.443; H 1.856 1.729 0.683"}}, {"species": "Co(acac)", "name": "(acetylacetonato)cobalt", "formula": "C5H7CoO2", "spin": "triplet", "⟨S²⟩_in_ωB97M-V": 2.095, "spins_tried": ["singlet", "triplet", "quintet"], "electronic_energies_of_other_low_spins_over_this_one_kJ_per_mol": {"quintet": {"ωB97M-V": 46.6, "PBE0-D3(BJ)": 28.5, "r²SCAN-D4": 47.3, "ωB97M(2)": 60.4}, "broken-symmetry singlet (a mixture of spins, with ⟨S²⟩ = 0.86 in ωB97M-V)": {"ωB97M-V": 54.8, "PBE0-D3(BJ)": 55.9, "r²SCAN-D4": 55.6, "ωB97M(2)": 41.3}}, "starts_relaxed": {"by the learned potential": 58, "by DFT, until clearly higher": 3}, "in_PBE0-D3(BJ)": {"bonds_to_the_centre": [{"ligand": "acac", "count": 1, "binds": "by 2 of its 2 possible donor atoms", "distances_Å": {"Co–O": [1.869, 1.877]}, "sum_of_those_bonds'_orders": 0.73, "ligand's_intrinsic_charge_e": -0.69}], "angles_degrees": {"O–Co–O": [109]}, "centre's_charge_e": {"intrinsic": 0.69, "Bader": 0.74}, "centre's_intrinsic_spin_population": 1.93, "dipole_moment_D": 1.04, "highest_filled_level_eV": -4.85, "orbital_gap_eV": 3.44, "zero_point_energy_kJ_per_mol": 294.9, "entropy_at_298_K_J_per_mol_K": 401, "strongest_harmonic_infrared_bands_[cm⁻¹,km/mol]": [[1439, 334], [1469, 79], [1494, 106], [1557, 387], [1593, 235]], "atoms_Å": "Co 0.000 0.000 0.000; C -3.271 2.374 0.386; C -2.324 1.212 0.425; O -1.167 1.458 -0.062; C -2.771 0.001 0.972; C -2.087 -1.220 1.126; C -2.810 -2.375 1.753; O -0.887 -1.458 0.781; H -3.396 2.698 -0.649; H -2.832 3.211 0.932; H -4.245 2.137 0.809; H -3.791 0.007 1.329; H -2.831 -3.210 1.049; H -2.257 -2.711 2.632; H -3.829 -2.125 2.041"}}, {"species": "cod", "name": "1,5-cyclooctadiene", "formula": "C8H12", "smiles": "C1=C\\CC/C=C\\CC/1", "spin": "singlet"}], "notes_on_the_results": {"doubts": ["Without the double hybrid the functionals' values of the reaction energy still span 51 kJ/mol, and no CCSD(T) decides between them.", "The methods disagree on the spin of Co(acac)(cod): the singlet is lower in r²SCAN-D4 and ωB97M(2). Every value is for the triplet."]}, "run_times": ["search over shapes, conformers and spins, with the learned potential OrbMol-v2, 3 runs (15 to 35 atoms): 30 to 680 s each on 4 vCPUs (AMD EPYC).", "PBE0-D3(BJ) relaxations and vibrations, in the DFT code (35 atoms): 2,322 s on 16 vCPUs (AMD EPYC).", "single points in four functionals, with PBE0's charges and bond orders, in the DFT code, 2 runs (35 atoms): 525 to 571 s each on 16 vCPUs (AMD EPYC).", "PBE0-D3(BJ) relaxations and vibrations, in the DFT code, 2 runs (15 to 20 atoms): 44 to 1,517 s each on 8 vCPUs (AMD EPYC).", "single points in four functionals, with PBE0's charges and bond orders, in the DFT code, 4 runs (15 to 20 atoms): 51 to 785 s each on 8 vCPUs (AMD EPYC).", "PBE0-D3(BJ) single points of the two unrelaxed fragments, in the DFT code (15 atoms): 43 s on 8 vCPUs (AMD EPYC)."]}